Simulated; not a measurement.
{"formula": "SrRhGe", "space_group": "P4/nmm", "property": "Bader charges", "method": {"name": "r²SCAN+rVV10, with Bader's analysis of the density", "program": "our DFT code", "known_error": "In our tests on over 100 crystals, our DFT code's and VASP's mean charges of an element differed by 0.01 e in the median, and by about 0.3 e at most, in perchlorates, where our DFT code's match a calculation with all the electrons."}, "notes": ["A Bader charge is not an oxidation state: in a salt it's usually smaller, and in an alloy it also counts how the atoms share the space.", "Our own script averages the atoms' charges, and gives any maximum of the density on a bond between two like atoms of a non-metal or metalloid to those atoms.", "Electrons between the atoms, as in an electride, count as an atom's unless the density has a maximum there."], "structure": {"origin_choice": 2, "cell": {"a": 4.143, "c": 8.594}, "sites": [["Sr", "2c", 0.25, 0.25, 0.3074], ["Rh", "2a", 0.75, 0.25, 0], ["Ge", "2c", 0.25, 0.25, 0.8466]], "relaxed_in": "r²SCAN+rVV10", "starting_structure": "a calculated one from the Open Quantum Materials Database"}, "values": {"mean_charges_e": {"Sr": 1.23, "Rh": -0.63, "Ge": -0.59}, "mean_basin_volumes_Å3": {"Sr": 24.9, "Rh": 19.2, "Ge": 29.6}}, "ground_state": {"method": "r²SCAN+rVV10", "program": "our DFT code", "energy_above_hull_meV_per_atom": 0, "magnetic_order": "none"}, "run_times": {"this_property": ["Our DFT code, r²SCAN+rVV10 single point with Bader charges (6 atoms, 576 k-points): 22 s on 4 vCPUs (AMD EPYC)."]}}